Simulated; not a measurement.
{"series": "Al(C2H5)3Cl*, on the clean faces of conductors", "what_changes": "the face", "about": "These values are gathered from the members' own records, and the series may have further members that aren't given here. A pair of members is compared in the methods that have both. The methods disagree on it if two put it in opposite orders, each by more than any stated margin, and it's otherwise too close to tell if one is within that margin. Signs are counted likewise. A percentage is null where the mean size is within the margin. Agreement between methods doesn't show that they're right.", "quantities": [{"quantity": "the energy of Al(solid) + 6 CH4(g) + HCl(g) → Al(C2H5)3Cl* + 5 H2(g), in eV", "methods_and_checks": ["Plane-wave PAW DFT. rev-vdW-DF2 made the structures and vibrations, from starts that learned potentials proposed, and r²SCAN+rVV10, optB88-vdW and RPBE are single points on those structures. optB88-vdW is close kin to rev-vdW-DF2, so their agreement shows little, and RPBE has no dispersion, so it binds large fragments too weakly. A star marks what is adsorbed. Each fragment is alone in its cell on a clean face, where a film that grows is crowded and rough. Energies are electronic, with no zero-point energy unless they say so. Against 9 binding energies of H, O and small molecules on Ru, Rh and Ir, derived from measurements, the mean absolute error was 0.33 eV (29% of the mean size) in rev-vdW-DF2, 0.49 (43%) in r²SCAN+rVV10, 0.33 (29%) in optB88-vdW and 0.29 (25%) in RPBE. In rev-vdW-DF2, all of them were too strong. RPBE's error is mostly that of NH₃ and two alkanes, which it binds too weakly or not at all. In rev-vdW-DF2, 7 differences between them of over 0.2 eV (0.61 on average) were 25% off, and 100% had the right sign. So rev-vdW-DF2 missed our pass mark (0.2 eV and 25%, with differences under 50% off and 85% right in sign). Trends between faces are barely tested. No measured case had a halogen, a precursor or a large ligand, or was on Mo or a compound. In all 26 whole reactions that were checked against tabulated enthalpies (of metal halides, carbonyls and RuO₄), all four methods put the way from the gaseous precursor to the film too far uphill, by a mean 1.6 to 1.9 eV a molecule (47% to 57% of the mean size). Their spread doesn't show this error, and how it's shared among the steps is unknown."], "members": [{"member": "Al₃Sc(111)", "rev-vdW-DF2": 1.71, "r²SCAN+rVV10": 2.12, "optB88-vdW": 1.29, "RPBE": 3.78}, {"member": "Al₃Ta(110)", "rev-vdW-DF2": 1.66, "r²SCAN+rVV10": 2.04, "optB88-vdW": 1.24, "RPBE": 3.48}, {"member": "Al₃Ti(110)", "rev-vdW-DF2": 1.96, "r²SCAN+rVV10": 2.36, "optB88-vdW": 1.54, "RPBE": 3.78}, {"member": "CoAl(110)", "rev-vdW-DF2": 1.56, "r²SCAN+rVV10": 1.51, "optB88-vdW": 1.48, "RPBE": 4.53}, {"member": "D0₂₃-ZrAl₃(110)", "rev-vdW-DF2": 1.68, "r²SCAN+rVV10": 2.01, "optB88-vdW": 1.28, "RPBE": 3.47}, {"member": "IrAl(110)", "note": "It is 0.22 eV higher in rev-vdW-DF2 in the lowest pose found with no bond past the usual limit. In DFT 2 of its 7 starts didn't stay whole, and the lowest of those became Al(C2H5)2Cl* + C2H5*, so this minimum may be a high and short-lived one, whose energy is no guide to how strongly the face binds it.", "rev-vdW-DF2": 1.53, "r²SCAN+rVV10": 1.53, "optB88-vdW": 1.37, "RPBE": 4.29}, {"member": "NiAl(100)", "rev-vdW-DF2": 0.97, "r²SCAN+rVV10": 1.16, "optB88-vdW": 0.57, "RPBE": 3.02}, {"member": "NiAl(110)", "rev-vdW-DF2": 2.33, "r²SCAN+rVV10": 2.64, "optB88-vdW": 1.9, "RPBE": 4.42}, {"member": "Ni₂Al₃(10-11)", "rev-vdW-DF2": 1.1, "r²SCAN+rVV10": 1.34, "optB88-vdW": 0.7, "RPBE": 3.06}, {"member": "RhAl(110)", "rev-vdW-DF2": 2.01, "r²SCAN+rVV10": 2.19, "optB88-vdW": 1.66, "RPBE": 4.23}, {"member": "RuAl(100)", "note": "It has a pose 0.18 eV lower in rev-vdW-DF2 that counts as broken, though its Al–C distance is only 2.81 Å, so its energy depends on where a bond is taken to end. In DFT 4 of its 5 starts didn't stay whole, and the lowest of those became Al(C2H5)2Cl* + C2H5*, so this minimum may be a high and short-lived one, whose energy is no guide to how strongly the face binds it.", "rev-vdW-DF2": 1.12, "r²SCAN+rVV10": 1.46, "optB88-vdW": 0.69, "RPBE": 3.01}, {"member": "RuAl(110)", "note": "It is 0.15 eV higher in rev-vdW-DF2 in the lowest pose found with no bond past the usual limit. In DFT 1 of its 5 starts didn't stay whole, and the lowest of those became Al(C2H5)2* + C2H5* + Cl*, so this minimum may be a high and short-lived one, whose energy is no guide to how strongly the face binds it.", "rev-vdW-DF2": 1.48, "r²SCAN+rVV10": 1.61, "optB88-vdW": 1.29, "RPBE": 4.05}, {"member": "η₂-CuAl(001)", "rev-vdW-DF2": 1.3, "r²SCAN+rVV10": 1.53, "optB88-vdW": 0.86, "RPBE": 3.34}, {"member": "θ-CuAl₂(001)", "rev-vdW-DF2": 1.63, "r²SCAN+rVV10": 2.0, "optB88-vdW": 1.21, "RPBE": 3.5}, {"member": "θ-CuAl₂(101)", "rev-vdW-DF2": 2.03, "r²SCAN+rVV10": 2.32, "optB88-vdW": 1.61, "RPBE": 3.96}], "agreement": {"margin": 0.05, "all methods but RPBE": {"on_each_member's_sign": {"agree": 15, "disagree": 0}, "on_each_pair's_order": {"agree": 78, "disagree": 12, "too_close_to_tell": 15}}, "all methods": {"on_each_member's_sign": {"agree": 15, "disagree": 0}, "on_each_pair's_order": {"agree": 66, "disagree": 25, "too_close_to_tell": 14}}, "r²SCAN+rVV10 against rev-vdW-DF2": {"on_each_member's_sign": {"agree": 15, "disagree": 0}, "on_each_pair's_order": {"agree": 90, "disagree": 1, "too_close_to_tell": 14}, "mean_difference": 0.25, "mean_absolute_difference_as_percent_of_the_mean_size": 16.0, "mean_absolute_difference_in_changes_between_members_as_percent_of_their_mean_size": 35.9}, "optB88-vdW against rev-vdW-DF2": {"on_each_member's_sign": {"agree": 15, "disagree": 0}, "on_each_pair's_order": {"agree": 83, "disagree": 9, "too_close_to_tell": 13}, "mean_difference": -0.359, "mean_absolute_difference_as_percent_of_the_mean_size": 22.4, "mean_absolute_difference_in_changes_between_members_as_percent_of_their_mean_size": 24.7}, "RPBE against rev-vdW-DF2": {"on_each_member's_sign": {"agree": 15, "disagree": 0}, "on_each_pair's_order": {"agree": 71, "disagree": 21, "too_close_to_tell": 13}, "mean_difference": 2.12, "mean_absolute_difference_as_percent_of_the_mean_size": 132.3, "mean_absolute_difference_in_changes_between_members_as_percent_of_their_mean_size": 86.0}}}]}